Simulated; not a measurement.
{"material": "Si₀.₀₉₃₇₅Ge₀.₉₀₆₂₅/Si₀.₂₅Ge₀.₇₅ on Ge(001)", "family": "junctions of silicon, germanium and tin", "design": {"substrate": "Ge", "face": "001", "first": "Si0.09375Ge0.90625", "second": "Si0.25Ge0.75"}, "junction": "Si₀.₀₉₃₇₅Ge₀.₉₀₆₂₅/Si₀.₂₅Ge₀.₇₅ on Ge(001)", "substrate": "Ge", "face": "001", "method": "VASP. Each layer is strained to the substrate's lattice and relaxed in r²SCAN+rVV10. Its band edges are HSE06's, plus the shift that spin–orbit coupling gives the valence edge in r²SCAN. A superlattice of the two, relaxed in r²SCAN, lines them up. An alloy's conduction edge is the centre of its lowest unfolded valley. Its valence edge comes from the centre of its cell's three top levels, split again by the standard three-band formula, with its parents' calculated splitting under this strain and the cell's own strength of spin–orbit coupling.", "check_against_measurements": {"summary": "Against 19 measured junctions on (001), the barrier for holes missed by 0.10 eV on average, which passed narrowly. Most were measured by only one laboratory each, 17 have pure silicon as one side, and only three differ in tin, by up to 10%. The four barriers for electrons all join silicon to alloys with at most 35% germanium, so those in germanium-rich or tin alloys are unchecked, as are junctions of germanium with its tin alloys, the (110) face and the gaps.", "properties": {"barrier for holes": {"bar": "met", "least_change_taken_as_resolved": "0.2 eV"}, "barrier for electrons": {"bar": "missed, with only four measured junctions against the six needed, though those were 0.05 eV off on average", "least_change_taken_as_resolved": "0.2 eV"}}}, "limits": "The atoms are at rest and the interfaces abrupt. Each layer is taken as coherent and uniform, whether or not it could be grown so. This method's gaps are mostly too small, by up to about 0.3 eV in cubic III–V compounds, 0.5 in cubic II–VI ones and 0.9 in ZnO, so it can close a narrow gap that is really open. Against the centre of the top levels in cells of 256 atoms, in r²SCAN without spin–orbit coupling, an alloy's valence edge was mostly within 0.04 eV, but up to 0.12 too low in alloys of very unlike anions, whose highest, partly localised level lay up to 0.18 above it. The small cell also mixes the valleys, so the conduction edge can lie 0.3 eV above the cell's lowest level, and is then uncertain by about 0.1.", "definition": "A barrier is the step in energy that a carrier meets in passing from the first layer into the second, as the mean of the superlattice's two interfaces. For electrons it is the second layer's conduction edge less the first's, and for holes the first layer's valence edge less the second's.", "barriers_eV": {"HSE06": {"electrons": -0.08, "holes": 0.064}, "HSE06 with spin–orbit coupling": {"electrons": -0.08, "holes": 0.091}}, "alignment_as_calculated": "of type II, with electrons in the second layer and holes in the first, whose edges lie 0.70 eV apart, though its smaller barrier is near enough to zero for the method's error to change the type", "first_layer": {"material": "Si0.09375Ge0.90625", "cell": "one special quasirandom structure of 32 atoms", "unstrained_a_by_Vegards_law_A": 5.63, "mean_strain_in_plane_percent": 0.36, "strain_along_growth_axis_percent": -0.31, "mean_tensile_stress_in_plane_GPa": 0.6, "mean_bond_lengths_A": {"Ge–Ge": 2.448, "Si–Ge": 2.411, "Si–Si": 2.372}, "band_gap_eV": {"HSE06": 0.851, "HSE06 with spin–orbit coupling": 0.776}, "HSE06_valleys_above_conduction_edge_eV": {"L": [0.03, 0.0, 0.0, 0.01], "Δ": [0.18, 0.18, 0.1], "Γ": [0.25], "X": [0.3, 0.33, 0.25]}, "splitting_of_top_two_valence_bands_from_its_parents_under_this_strain_eV": 0.033, "small_cells_own_highest_level_above_the_valence_edge_eV": 0.001, "structure_before_relaxing": {"cell_A": [[7.99, 0.0, 0.0], [0.0, 7.99, 0.0], [0.0, 0.0, 11.223]], "symbols": ["Si", "Si", "Ge", "Ge", "Ge", "Ge", "Ge", "Ge", "Ge", "Ge", "Ge", "Ge", "Ge", "Ge", "Ge", "Ge", "Ge", "Ge", "Si", "Ge", "Ge", "Ge", "Ge", "Ge", "Ge", "Ge", "Ge", "Ge", "Ge", "Ge", "Ge", "Ge"], "positions_A": [[0.0, 0.0, 0.701], [1.998, 0.0, 2.104], [1.998, 1.998, 3.507], [0.0, 1.998, 4.91], [0.0, 0.0, 6.313], [1.998, 0.0, 7.715], [1.998, 1.998, 9.118], [0.0, 1.998, 10.521], [0.0, 3.995, 0.701], [1.998, 3.995, 2.104], [1.998, 5.993, 3.507], [0.0, 5.993, 4.91], [0.0, 3.995, 6.313], [1.998, 3.995, 7.715], [1.998, 5.993, 9.118], [0.0, 5.993, 10.521], [3.995, 0.0, 0.701], [5.993, 0.0, 2.104], [5.993, 1.998, 3.507], [3.995, 1.998, 4.91], [3.995, 0.0, 6.313], [5.993, 0.0, 7.715], [5.993, 1.998, 9.118], [3.995, 1.998, 10.521], [3.995, 3.995, 0.701], [5.993, 3.995, 2.104], [5.993, 5.993, 3.507], [3.995, 5.993, 4.91], [3.995, 3.995, 6.313], [5.993, 3.995, 7.715], [5.993, 5.993, 9.118], [3.995, 5.993, 10.521]]}, "structure_after_relaxing": {"cell_A": [[7.99, 0.0, 0.0], [0.0, 7.99, 0.0], [0.0, 0.0, 11.225]], "symbols": ["Si", "Si", "Ge", "Ge", "Ge", "Ge", "Ge", "Ge", "Ge", "Ge", "Ge", "Ge", "Ge", "Ge", "Ge", "Ge", "Ge", "Ge", "Si", "Ge", "Ge", "Ge", "Ge", "Ge", "Ge", "Ge", "Ge", "Ge", "Ge", "Ge", "Ge", "Ge"], "positions_A": [[0.022, 0.004, 0.731], [1.971, 0.001, 2.083], [1.992, 1.967, 3.478], [-0.025, 1.993, 4.88], [-0.004, 0.005, 6.307], [1.998, 0.005, 7.711], [1.994, 1.994, 9.127], [0.006, 1.966, 10.554], [-0.004, 3.991, 0.708], [1.997, 3.995, 2.104], [1.992, 6.025, 3.478], [0.003, 5.996, 4.904], [-0.0, 3.99, 6.301], [1.993, 3.991, 7.716], [1.993, 5.997, 9.126], [0.001, 6.024, 10.56], [3.972, 0.005, 0.731], [6.02, 0.027, 2.105], [5.996, 1.992, 3.5], [4.018, 1.989, 4.874], [3.999, 0.005, 6.307], [5.993, 0.0, 7.717], [5.999, 1.989, 9.134], [3.992, 1.993, 10.53], [4.0, 3.992, 0.707], [5.993, 3.968, 2.128], [5.996, 5.997, 3.502], [3.99, 6.001, 4.898], [3.995, 3.99, 6.301], [5.997, 3.995, 7.724], [5.998, 6.001, 9.134], [3.996, 5.999, 10.536]]}}, "second_layer": {"material": "Si0.25Ge0.75", "cell": "one special quasirandom structure of 32 atoms", "unstrained_a_by_Vegards_law_A": 5.596, "mean_strain_in_plane_percent": 0.96, "strain_along_growth_axis_percent": -0.87, "mean_tensile_stress_in_plane_GPa": 1.6, "mean_bond_lengths_A": {"Ge–Ge": 2.451, "Si–Ge": 2.413, "Si–Si": 2.377}, "band_gap_eV": {"HSE06": 0.835, "HSE06 with spin–orbit coupling": 0.788}, "HSE06_valleys_above_conduction_edge_eV": {"Δ": [0.2, 0.19, 0.0], "X": [0.34, 0.3, 0.12], "L": [0.14, 0.15, 0.13, 0.16], "Γ": [0.64]}, "splitting_of_top_two_valence_bands_from_its_parents_under_this_strain_eV": 0.097, "small_cells_own_highest_level_above_the_valence_edge_eV": 0.003, "structure_before_relaxing": {"cell_A": [[7.99, 0.0, 0.0], [0.0, 7.99, 0.0], [0.0, 0.0, 11.091]], "symbols": ["Ge", "Ge", "Ge", "Ge", "Si", "Ge", "Ge", "Ge", "Ge", "Ge", "Ge", "Ge", "Si", "Si", "Ge", "Ge", "Ge", "Ge", "Ge", "Si", "Ge", "Ge", "Ge", "Ge", "Ge", "Ge", "Si", "Ge", "Si", "Ge", "Si", "Si"], "positions_A": [[0.0, 0.0, 0.693], [1.998, 0.0, 2.08], [1.998, 1.998, 3.466], [0.0, 1.998, 4.852], [0.0, 0.0, 6.239], [1.998, 0.0, 7.625], [1.998, 1.998, 9.012], [0.0, 1.998, 10.398], [0.0, 3.995, 0.693], [1.998, 3.995, 2.08], [1.998, 5.993, 3.466], [0.0, 5.993, 4.852], [0.0, 3.995, 6.239], [1.998, 3.995, 7.625], [1.998, 5.993, 9.012], [0.0, 5.993, 10.398], [3.995, 0.0, 0.693], [5.993, 0.0, 2.08], [5.993, 1.998, 3.466], [3.995, 1.998, 4.852], [3.995, 0.0, 6.239], [5.993, 0.0, 7.625], [5.993, 1.998, 9.012], [3.995, 1.998, 10.398], [3.995, 3.995, 0.693], [5.993, 3.995, 2.08], [5.993, 5.993, 3.466], [3.995, 5.993, 4.852], [3.995, 3.995, 6.239], [5.993, 3.995, 7.625], [5.993, 5.993, 9.012], [3.995, 5.993, 10.398]]}, "structure_after_relaxing": {"cell_A": [[7.99, 0.0, 0.0], [0.0, 7.99, 0.0], [0.0, 0.0, 11.094]], "symbols": ["Ge", "Ge", "Ge", "Ge", "Si", "Ge", "Ge", "Ge", "Ge", "Ge", "Ge", "Ge", "Si", "Si", "Ge", "Ge", "Ge", "Ge", "Ge", "Si", "Ge", "Ge", "Ge", "Ge", "Ge", "Ge", "Si", "Ge", "Si", "Ge", "Si", "Si"], "positions_A": [[-0.004, -0.005, 0.695], [2.007, -0.004, 2.086], [2.025, 2.002, 3.501], [-0.0, 2.002, 4.911], [-0.008, -0.012, 6.247], [1.978, -0.006, 7.598], [1.993, 2.027, 8.973], [-0.001, 2.006, 10.397], [-0.008, 4.001, 0.701], [2.003, 4.001, 2.079], [1.994, 5.99, 3.486], [-0.024, 5.988, 4.883], [0.017, 4.006, 6.267], [2.003, 4.0, 7.579], [2.024, 5.962, 8.988], [-0.023, 5.984, 10.367], [4.001, -0.035, 0.664], [5.984, -0.027, 2.116], [5.966, 2.007, 3.509], [3.996, 2.028, 4.887], [4.003, 0.02, 6.219], [6.013, -0.028, 7.628], [5.997, 2.002, 8.996], [3.996, 2.001, 10.387], [4.006, 4.03, 0.669], [5.988, 4.023, 2.111], [5.995, 5.985, 3.493], [4.017, 5.962, 4.861], [3.976, 3.977, 6.241], [5.985, 4.021, 7.605], [5.967, 5.987, 9.01], [4.018, 5.989, 10.359]]}}, "superlattice_before_relaxing": {"cell_A": [[7.99, 0.0, 0.0], [0.0, 7.99, 0.0], [0.0, 0.0, 33.479]], "symbols": ["Si", "Si", "Ge", "Ge", "Ge", "Ge", "Ge", "Ge", "Ge", "Ge", "Ge", "Ge", "Ge", "Ge", "Ge", "Ge", "Ge", "Ge", "Si", "Ge", "Ge", "Ge", "Ge", "Ge", "Ge", "Ge", "Ge", "Ge", "Ge", "Ge", "Ge", "Ge", "Si", "Si", "Ge", "Ge", "Ge", "Ge", "Ge", "Ge", "Ge", "Ge", "Si", "Ge", "Ge", "Ge", "Ge", "Ge", "Ge", "Ge", "Ge", "Ge", "Si", "Ge", "Ge", "Ge", "Ge", "Ge", "Ge", "Ge", "Si", "Si", "Ge", "Ge", "Ge", "Ge", "Ge", "Si", "Ge", "Ge", "Ge", "Ge", "Ge", "Ge", "Si", "Ge", "Si", "Ge", "Si", "Si", "Ge", "Ge", "Ge", "Ge", "Ge", "Ge", "Ge", "Ge", "Ge", "Ge", "Ge", "Si", "Ge", "Ge", "Si", "Ge"], "positions_A": [[0.022, 0.004, 0.731], [1.971, 0.001, 2.083], [1.992, 1.967, 3.478], [7.966, 1.993, 4.88], [7.986, 0.005, 6.307], [1.998, 0.005, 7.711], [1.994, 1.994, 9.127], [0.006, 1.966, 10.554], [7.986, 3.991, 0.708], [1.997, 3.995, 2.104], [1.992, 6.025, 3.478], [0.003, 5.996, 4.904], [7.99, 3.99, 6.301], [1.993, 3.991, 7.716], [1.993, 5.997, 9.126], [0.001, 6.024, 10.56], [3.972, 0.005, 0.731], [6.02, 0.027, 2.105], [5.996, 1.992, 3.5], [4.018, 1.989, 4.874], [3.999, 0.005, 6.307], [5.993, 0.0, 7.717], [5.999, 1.989, 9.134], [3.992, 1.993, 10.53], [4.0, 3.992, 0.707], [5.993, 3.968, 2.128], [5.996, 5.997, 3.502], [3.99, 6.001, 4.898], [3.995, 3.99, 6.301], [5.997, 3.995, 7.724], [5.998, 6.001, 9.134], [3.996, 5.999, 10.536], [0.022, 0.004, 11.955], [1.971, 0.001, 13.308], [1.992, 1.967, 14.703], [7.966, 1.993, 16.105], [7.986, 3.991, 11.933], [1.997, 3.995, 13.329], [1.992, 6.025, 14.703], [0.003, 5.996, 16.129], [3.972, 0.005, 11.956], [6.02, 0.027, 13.33], [5.996, 1.992, 14.725], [4.018, 1.989, 16.099], [4.0, 3.992, 11.932], [5.993, 3.968, 13.353], [5.996, 5.997, 14.727], [3.99, 6.001, 16.123], [7.986, 7.985, 17.533], [2.007, 7.986, 18.923], [2.025, 2.002, 20.338], [7.99, 2.002, 21.748], [7.983, 7.978, 23.084], [1.978, 7.985, 24.435], [1.993, 2.027, 25.81], [7.99, 2.006, 27.234], [7.982, 4.001, 17.538], [2.003, 4.001, 18.916], [1.994, 5.99, 20.323], [7.967, 5.988, 21.72], [0.017, 4.006, 23.104], [2.003, 4.0, 24.416], [2.024, 5.962, 25.825], [7.967, 5.984, 27.204], [4.001, 7.955, 17.501], [5.984, 7.964, 18.953], [5.966, 2.007, 20.346], [3.996, 2.028, 21.724], [4.003, 0.02, 23.056], [6.013, 7.963, 24.465], [5.997, 2.002, 25.833], [3.996, 2.001, 27.224], [4.006, 4.03, 17.506], [5.988, 4.023, 18.948], [5.995, 5.985, 20.33], [4.017, 5.962, 21.698], [3.976, 3.977, 23.078], [5.985, 4.021, 24.442], [5.967, 5.987, 25.847], [4.018, 5.989, 27.196], [7.986, 7.985, 28.627], [2.007, 7.986, 30.017], [2.025, 2.002, 31.433], [7.99, 2.002, 32.843], [7.982, 4.001, 28.633], [2.003, 4.001, 30.011], [1.994, 5.99, 31.417], [7.967, 5.988, 32.814], [4.001, 7.955, 28.595], [5.984, 7.964, 30.047], [5.966, 2.007, 31.44], [3.996, 2.028, 32.819], [4.006, 4.03, 28.601], [5.988, 4.023, 30.042], [5.995, 5.985, 31.424], [4.017, 5.962, 32.792]]}, "superlattice_after_relaxing": {"cell_A": [[7.99, 0.0, 0.0], [0.0, 7.99, 0.0], [0.0, 0.0, 33.479]], "symbols": ["Si", "Si", "Ge", "Ge", "Ge", "Ge", "Ge", "Ge", "Ge", "Ge", "Ge", "Ge", "Ge", "Ge", "Ge", "Ge", "Ge", "Ge", "Si", "Ge", "Ge", "Ge", "Ge", "Ge", "Ge", "Ge", "Ge", "Ge", "Ge", "Ge", "Ge", "Ge", "Si", "Si", "Ge", "Ge", "Ge", "Ge", "Ge", "Ge", "Ge", "Ge", "Si", "Ge", "Ge", "Ge", "Ge", "Ge", "Ge", "Ge", "Ge", "Ge", "Si", "Ge", "Ge", "Ge", "Ge", "Ge", "Ge", "Ge", "Si", "Si", "Ge", "Ge", "Ge", "Ge", "Ge", "Si", "Ge", "Ge", "Ge", "Ge", "Ge", "Ge", "Si", "Ge", "Si", "Ge", "Si", "Si", "Ge", "Ge", "Ge", "Ge", "Ge", "Ge", "Ge", "Ge", "Ge", "Ge", "Ge", "Si", "Ge", "Ge", "Si", "Ge"], "positions_A": [[0.018, 0.005, 0.741], [1.975, 0.001, 2.078], [1.992, 1.967, 3.473], [7.969, 1.994, 4.882], [7.987, 0.002, 6.304], [1.997, 0.003, 7.709], [1.993, 1.994, 9.124], [0.006, 1.966, 10.551], [7.981, 3.99, 0.713], [2.002, 3.995, 2.095], [1.998, 6.024, 3.471], [0.004, 5.996, 4.895], [7.991, 3.992, 6.298], [1.993, 3.992, 7.715], [1.993, 5.996, 9.126], [0.002, 6.024, 10.559], [3.976, 0.03, 0.722], [6.017, 0.036, 2.111], [5.997, 1.993, 3.511], [4.015, 1.989, 4.875], [3.999, 0.004, 6.306], [5.993, -0.001, 7.716], [5.999, 1.989, 9.132], [3.991, 1.993, 10.528], [4.006, 3.964, 0.692], [5.989, 3.959, 2.131], [5.991, 5.997, 3.496], [3.99, 6.0, 4.899], [3.994, 3.99, 6.301], [5.998, 3.996, 7.722], [5.998, 6.001, 9.134], [3.994, 5.997, 10.536], [0.023, 0.005, 11.951], [1.969, 0.003, 13.305], [1.991, 1.961, 14.71], [7.956, 1.988, 16.105], [7.988, 3.99, 11.933], [1.995, 3.993, 13.336], [1.988, 6.03, 14.702], [0.003, 6.004, 16.136], [3.97, 0.004, 11.953], [6.021, 0.027, 13.323], [5.996, 1.989, 14.717], [4.026, 1.983, 16.097], [3.998, 3.991, 11.935], [5.995, 3.969, 13.352], [5.999, 6.002, 14.726], [3.989, 6.008, 16.115], [7.976, 8.001, 17.549], [2.001, 8.009, 18.933], [2.019, 2.006, 20.364], [7.987, 2.005, 21.768], [7.982, 7.974, 23.087], [1.978, 7.983, 24.438], [1.993, 2.032, 25.809], [7.991, 2.01, 27.235], [7.986, 3.986, 17.516], [1.997, 3.979, 18.914], [1.993, 5.987, 20.306], [7.969, 5.984, 21.716], [0.018, 4.011, 23.111], [2.003, 4.002, 24.416], [2.026, 5.958, 25.827], [7.966, 5.979, 27.202], [4.008, 7.994, 17.538], [5.987, 7.97, 18.98], [5.97, 2.016, 20.36], [3.997, 2.032, 21.733], [4.003, 0.018, 23.055], [6.012, 7.96, 24.467], [5.997, 2.004, 25.832], [3.996, 2.006, 27.225], [3.998, 3.992, 17.506], [5.992, 4.019, 18.936], [5.995, 5.978, 20.329], [4.014, 5.958, 21.691], [3.975, 3.981, 23.081], [5.984, 4.025, 24.442], [5.967, 5.985, 25.848], [4.019, 5.983, 27.193], [7.989, 7.982, 28.614], [2.01, 7.978, 30.003], [2.03, 1.99, 31.415], [7.998, 1.961, 32.815], [7.98, 4.003, 28.644], [2.005, 4.007, 30.021], [1.995, 6.0, 31.431], [7.959, 6.029, 32.821], [3.999, 7.951, 28.58], [5.983, 7.96, 30.021], [5.964, 1.98, 31.434], [3.991, 1.987, 32.805], [4.009, 4.034, 28.611], [5.988, 4.024, 30.065], [5.996, 6.009, 31.425], [4.027, 6.002, 32.8]]}, "run_times": ["r²SCAN+rVV10 relaxation of a strained layer in VASP, 2 runs (32 atoms): 1,734 to 3,412 s each on 16 vCPUs (AMD EPYC).", "r²SCAN and HSE06 levels of a strained layer in VASP, 2 runs (32 atoms): 2,785 to 5,199 s each on 16 vCPUs (AMD EPYC).", "r²SCAN levels of a strained layer, without and with spin–orbit coupling, in VASP, 2 runs (32 atoms): 670 to 1,207 s each on 16 vCPUs (AMD EPYC).", "r²SCAN relaxation of the superlattice in VASP (96 atoms): 6,240 s on 60 vCPUs (AMD EPYC)."]}